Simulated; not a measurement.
{"material": "amorphous SiO₂/largely crystalline HfO₂ with an oxide layer of 50% Ca and 50% Po", "family": "dipole layers between amorphous silica and largely crystalline hafnia", "design": {"dopant": "Ca", "codopant": "Po", "share": 50}, "added_cations_1e14_per_cm2": {"Ca": 3.63, "Po": 3.63}, "method": "Learned potentials made this structure. NEP89 quenched the two films, and PET-MAD relaxed them, and then, with every mass set to 25 u, melted the middle of the stack at 5000 K, held it at 3200 K for 4.5 ps, cooled it to 1400 K in 9 ps and then to 100 K, and relaxed it. r²SCAN at 500 eV (PAW, Γ point, dipole correction) then relaxed it for up to 12 steps, towards 0.12 eV/Å. Atoms tagged 0 stayed where the potentials put them, and those tagged 2 moved as one body. The undoped stacks' and crystalline oxides' values were calculated beforehand in the DFT code, with the same PAW files. A threshold shift is the vacuum step of a blank, which is the same stack with a layer of HfO₂, less this stack's.", "check_against_measurements": "This method missed its check: for six elements, differences between mean shifts were 0.32 V off, where 0.25 was allowed and predicting no change gives 0.44. That supports a large change's direction, and not its size. The other quantities are unchecked. No measured shift was compared for Ca. No measured shift was compared for Po.", "limits": "There is no silicon channel, gate metal or fixed charge, and the layer was put at the interface by hand. The potentials have no explicit long-range electrostatics. PET-MAD's energies favour large dipoles more than r²SCAN's do, so it probably exaggerates differences between layers. The slab's free faces can set its gap. The melt's height is fixed by an assumed volume for each oxide, which the added thickness mostly repeats.", "note": "This is one small glass. Its step scatters from glass to glass by 0.6 to 1.2 V, depending on the layer, so only the mean of many is a prediction. A state's shares are as the DFT code divides it among the atoms, and another division would give other shares.", "zero_of_the_shifts": "The blank only adds HfO₂ to HfO₂, which should shift nothing, yet its vacuum step lies 0.26 ± 0.05 V from that of the stack with no layer, for an unknown cause. So the zero of these shifts is unsure by about that much, and those from the blank were mostly more negative than the measured ones.", "threshold_shift_of_all_cells_V": {"mean": -0.968, "standard_error": 0.074, "cells": 127, "mean_from_the_stack_with_no_layer": -0.707}, "r2SCAN": {"vacuum_step_hafnia_less_silica_eV": 0.622, "slab_gap_eV": 3.051, "highest_filled_state_shares": {"Si": 0.0, "O": 0.96, "Hf": 0.04, "Po": 0.0, "Ca": 0.0}, "lowest_empty_state_shares": {"Si": 0.03, "O": 0.51, "Hf": 0.01, "Po": 0.44, "Ca": 0.0}, "threshold_shift_V": -1.994, "largest_force_left_eV_per_angstrom": 0.842, "dopants": {"Ca": {"effective_coordination_number": 4.67, "oxygen_bond_angstrom": 2.372, "share_of_its_oxygens_on_Si": 0.5, "share_of_its_oxygens_on_Hf": 0.7}, "Po": {"effective_coordination_number": 3.77, "oxygen_bond_angstrom": 2.076, "share_of_its_oxygens_on_Si": 0.38, "share_of_its_oxygens_on_Hf": 0.62}}, "Si_O_Si_bridges": 40, "oxygens_on_one_Si": 16, "O_O_bonds": 0}, "structure_from_the_learned_potentials": {"cell_angstrom": [10.5, 10.5, 29.0], "elements": "Si Si Si O Si O Si O O O O Si Si Si Si O O Si O Si Si O O Si O Si O O Si O O Si O Si O Si Si O Si Si Si O O O O O O O O Si O O O O Si O O O O O O O O O O O O O O O O O O Hf Hf O O O O O O O O O Hf O O O O O O O O Hf O O O Hf O Hf O O Hf O Hf Hf Hf O O O Hf O O Hf Hf O O Hf O O Hf Hf O O O Hf Hf O O Hf Hf O Hf O O O O Hf Hf O O Hf O O O Po O Ca O O Ca O Ca O Po O O O Ca O O O Po Po", "tags": "10111100011101110101110110100110100001000111000001010100100100000101011121111211211122212221211122121122112222222211222211212111121121211212122111111111111111111111", "positions_angstrom": [[4.182, 3.182, 16.82], [4.583, 10.281, 6.14], [4.567, 6.134, 10.538], [9.547, 10.231, 12.343], [9.79, 9.048, 13.558], [8.171, 3.857, 10.107], [7.96, 3.932, 8.526], [3.571, 0.845, 5.382], [2.392, 4.998, 7.644], [7.08, 0.891, 16.017], [5.784, 6.861, 9.682], [8.34, 4.918, 11.329], [2.43, 1.911, 5.899], [3.332, 1.019, 11.424], [5.047, 2.98, 10.449], [2.902, 0.788, 9.863], [4.439, 0.126, 7.743], [7.192, 2.376, 16.555], [9.932, 1.533, 7.399], [6.227, 0.614, 11.8], [8.878, 10.054, 10.87], [4.532, 1.634, 14.663], [4.771, 2.489, 8.921], [10.324, 9.792, 16.507], [5.037, 4.573, 10.562], [3.667, 1.329, 8.545], [3.176, 6.326, 9.738], [2.744, 3.464, 5.471], [8.448, 7.494, 6.697], [4.305, 4.274, 15.621], [0.128, 2.446, 14.06], [3.612, 7.319, 6.428], [1.602, 4.051, 12.054], [7.721, 10.218, 5.959], [0.664, 5.128, 5.779], [2.115, 6.365, 8.476], [6.062, 6.389, 8.166], [9.533, 8.683, 10.315], [2.249, 4.91, 6.02], [8.604, 1.15, 8.252], [9.87, 1.815, 5.795], [3.886, 2.555, 11.507], [0.679, 8.259, 13.265], [8.872, 6.28, 10.449], [9.361, 3.34, 5.458], [0.924, 1.578, 5.33], [7.606, 2.42, 8.068], [9.434, 7.773, 7.975], [8.337, 8.736, 5.657], [9.756, 7.293, 9.493], [4.711, 6.505, 7.306], [4.664, 0.086, 11.635], [7.852, 10.403, 7.572], [4.708, 6.9, 11.93], [9.651, 4.77, 6.201], [9.295, 4.494, 7.774], [0.724, 6.606, 9.313], [6.132, 10.405, 5.614], [3.072, 6.178, 5.371], [9.435, 4.211, 12.309], [4.128, 8.732, 5.841], [7.008, 7.414, 7.391], [8.808, 6.131, 5.867], [6.715, 4.896, 8.156], [2.352, 7.602, 7.437], [9.888, 9.912, 14.958], [8.712, 0.802, 5.216], [1.985, 1.437, 19.355], [2.51, 1.845, 7.526], [9.071, 0.764, 9.782], [7.116, 5.318, 12.246], [7.232, 9.977, 11.095], [8.712, 1.729, 23.711], [3.444, 7.038, 19.667], [8.707, 10.174, 19.615], [2.254, 5.414, 20.118], [7.718, 4.7, 19.371], [8.682, 3.48, 21.757], [9.46, 0.06, 17.681], [6.226, 5.797, 17.093], [1.027, 8.715, 23.784], [4.717, 8.831, 20.173], [4.244, 7.096, 15.118], [10.43, 2.999, 16.694], [4.836, 5.217, 22.241], [8.715, 8.721, 23.72], [8.679, 10.468, 21.765], [10.127, 6.019, 19.23], [5.956, 3.47, 21.944], [3.466, 1.722, 23.723], [8.684, 6.979, 21.755], [4.991, 5.531, 20.095], [0.712, 6.974, 21.955], [2.596, 3.57, 19.738], [4.494, 1.76, 20.158], [2.424, 6.674, 17.802], [3.467, 8.712, 23.711], [7.426, 6.97, 23.337], [10.291, 8.237, 16.964], [10.092, 5.225, 22.242], [6.647, 0.88, 13.302], [0.137, 5.461, 14.479], [7.42, 3.475, 23.337], [3.432, 6.951, 21.763], [0.625, 7.559, 18.678], [3.377, 0.007, 19.651], [10.092, 8.72, 22.254], [3.426, 10.474, 21.766], [3.427, 3.462, 21.757], [3.465, 5.208, 23.717], [10.092, 1.723, 22.249], [1.025, 1.723, 23.779], [1.022, 5.223, 23.775], [7.423, 10.472, 23.345], [5.881, 9.275, 18.186], [6.384, 8.943, 16.285], [0.704, 3.473, 21.958], [2.176, 10.468, 23.354], [6.276, 8.718, 23.769], [0.705, 10.47, 21.971], [9.408, 4.414, 18.306], [6.567, 6.249, 19.011], [6.271, 5.221, 23.766], [1.19, 0.17, 16.74], [8.712, 5.229, 23.708], [9.606, 3.905, 15.176], [4.175, 6.076, 16.739], [7.588, 3.332, 15.247], [4.256, 10.365, 17.934], [2.175, 6.965, 23.348], [5.758, 10.35, 14.912], [2.162, 8.663, 19.562], [4.835, 1.722, 22.247], [10.043, 8.737, 20.033], [6.273, 1.728, 23.77], [9.757, 1.37, 19.922], [6.891, 0.262, 19.151], [4.843, 8.716, 22.244], [0.373, 1.65, 18.204], [5.951, 10.472, 21.96], [9.081, 5.321, 16.594], [2.176, 3.469, 23.346], [5.958, 6.967, 21.946], [3.661, 9.788, 15.116], [8.543, 8.041, 13.682], [0.77, 6.054, 12.699], [6.311, 2.086, 11.013], [6.563, 2.63, 19.526], [5.685, 2.686, 17.215], [2.091, 0.899, 12.418], [5.714, 3.479, 13.856], [3.694, 4.11, 18.086], [7.954, 7.266, 15.99], [7.463, 8.059, 18.863], [3.652, 8.059, 13.473], [5.63, 8.807, 13.54], [4.833, 7.404, 18.198], [2.639, 6.163, 13.316], [6.933, 7.617, 12.132], [0.66, 3.525, 19.03], [8.155, 2.662, 17.816], [2.943, 2.128, 16.74], [2.567, 1.012, 15.043], [0.357, 2.512, 12.097]]}, "structure_after_r2SCAN": {"cell_angstrom": [10.5, 10.5, 29.0], "elements": "Si Si Si O Si O Si O O O O Si Si Si Si O O Si O Si Si O O Si O Si O O Si O O Si O Si O Si Si O Si Si Si O O O O O O O O Si O O O O Si O O O O O O O O O O O O O O O O O O Hf Hf O O O O O O O O O Hf O O O O O O O O Hf O O O Hf O Hf O O Hf O Hf Hf Hf O O O Hf O O Hf Hf O O Hf O O Hf Hf O O O Hf Hf O O Hf Hf O Hf O O O O Hf Hf O O Hf O O O Po O Ca O O Ca O Ca O Po O O O Ca O O O Po Po", "tags": "10111100011101110101110110100110100001000111000001010100100100000101011121111211211122212221211122121122112222222211222211212111121121211212122111111111111111111111", "positions_angstrom": [[4.54, 3.505, 16.819], [4.583, 10.281, 6.14], [4.593, 6.138, 10.565], [9.746, 10.424, 12.287], [10.05, 9.28, 13.519], [8.148, 3.918, 10.1], [7.96, 3.932, 8.526], [3.571, 0.845, 5.382], [2.392, 4.998, 7.644], [7.433, 1.189, 15.871], [5.766, 6.881, 9.67], [8.526, 5.016, 11.234], [2.43, 1.911, 5.899], [3.434, 1.008, 11.415], [5.112, 2.986, 10.431], [2.936, 0.756, 9.87], [4.439, 0.126, 7.743], [7.474, 2.682, 16.398], [9.932, 1.533, 7.399], [6.372, 0.625, 11.743], [9.025, 10.133, 10.868], [4.94, 1.946, 14.64], [4.771, 2.489, 8.921], [10.892, 10.088, 16.453], [5.131, 4.583, 10.576], [3.667, 1.329, 8.545], [3.181, 6.293, 9.752], [2.744, 3.464, 5.471], [8.448, 7.494, 6.697], [4.581, 4.546, 15.578], [0.064, 2.69, 14.058], [3.612, 7.319, 6.428], [1.987, 4.182, 12.598], [7.721, 10.218, 5.959], [0.664, 5.128, 5.779], [2.115, 6.365, 8.476], [6.062, 6.389, 8.166], [9.729, 8.782, 10.295], [2.249, 4.91, 6.02], [8.604, 1.15, 8.252], [9.87, 1.815, 5.795], [3.918, 2.567, 11.441], [0.893, 8.459, 13.13], [8.795, 6.442, 10.364], [9.361, 3.34, 5.458], [0.924, 1.578, 5.33], [7.606, 2.42, 8.068], [9.434, 7.773, 7.975], [8.337, 8.736, 5.657], [9.806, 7.378, 9.487], [4.711, 6.505, 7.306], [4.798, 0.119, 11.592], [7.852, 10.403, 7.572], [4.71, 6.818, 12.003], [9.651, 4.77, 6.201], [9.295, 4.494, 7.774], [0.728, 6.605, 9.299], [6.132, 10.405, 5.614], [3.072, 6.178, 5.371], [9.958, 4.5, 11.786], [4.128, 8.732, 5.841], [7.008, 7.414, 7.391], [8.808, 6.131, 5.867], [6.715, 4.896, 8.156], [2.352, 7.602, 7.437], [10.304, 10.098, 14.939], [8.712, 0.802, 5.216], [2.692, 1.867, 19.366], [2.51, 1.845, 7.526], [9.135, 0.828, 9.758], [7.404, 5.304, 12.326], [7.383, 9.974, 11.052], [9.402, 2.207, 23.662], [4.066, 7.512, 19.641], [9.465, 10.718, 19.584], [2.758, 5.968, 20.073], [8.227, 4.91, 19.349], [9.372, 3.958, 21.708], [10.17, 0.488, 17.616], [6.58, 5.892, 16.986], [1.718, 9.193, 23.736], [5.406, 9.247, 20.077], [4.82, 7.366, 15.058], [11.024, 3.386, 16.705], [5.527, 5.695, 22.192], [9.406, 9.199, 23.672], [9.369, 10.946, 21.716], [10.66, 6.331, 19.307], [6.646, 3.948, 21.896], [4.156, 2.2, 23.674], [9.375, 7.457, 21.707], [5.534, 5.921, 20.053], [1.402, 7.451, 21.907], [3.146, 4.116, 19.799], [5.244, 2.115, 20.104], [2.94, 7.07, 17.755], [4.158, 9.19, 23.662], [8.116, 7.448, 23.289], [10.909, 8.568, 17.003], [10.782, 5.703, 22.194], [6.927, 0.973, 13.181], [-0.152, 5.723, 14.263], [8.111, 3.953, 23.288], [4.123, 7.429, 21.714], [1.218, 7.869, 18.746], [4.109, 0.451, 19.6], [10.782, 9.198, 22.205], [4.117, 10.952, 21.718], [4.118, 3.939, 21.709], [4.156, 5.686, 23.668], [10.783, 2.201, 22.201], [1.716, 2.201, 23.731], [1.713, 5.701, 23.726], [8.114, 10.95, 23.296], [6.512, 9.534, 18.113], [6.845, 9.21, 16.147], [1.394, 3.951, 21.91], [2.867, 10.946, 23.306], [6.967, 9.196, 23.72], [1.396, 10.948, 21.922], [9.986, 4.703, 18.429], [7.069, 6.406, 18.815], [6.961, 5.699, 23.718], [1.788, 0.448, 16.53], [9.403, 5.707, 23.659], [9.783, 4.156, 15.385], [4.578, 6.372, 16.711], [7.786, 3.688, 15.112], [4.93, 10.718, 17.832], [2.866, 7.442, 23.299], [6.116, 10.565, 14.853], [2.789, 9.096, 19.506], [5.526, 2.2, 22.198], [10.652, 9.185, 19.964], [6.964, 2.206, 23.721], [10.41, 1.949, 19.755], [7.616, 0.486, 19.041], [5.534, 9.194, 22.196], [1.202, 2.054, 18.062], [6.642, 10.95, 21.912], [9.518, 5.638, 16.758], [2.866, 3.947, 23.297], [6.648, 7.445, 21.898], [3.968, 10.093, 14.953], [8.772, 8.322, 13.667], [1.114, 6.256, 12.812], [6.379, 2.073, 10.914], [7.2, 2.862, 19.386], [6.027, 2.939, 17.161], [2.282, 0.893, 12.503], [5.957, 3.93, 13.802], [4.168, 4.488, 18.07], [8.514, 7.606, 16.081], [8.024, 8.109, 18.423], [3.921, 8.266, 13.567], [5.874, 9.03, 13.395], [5.379, 7.717, 18.095], [2.676, 6.482, 14.005], [7.124, 7.623, 12.252], [1.351, 3.934, 18.956], [8.601, 3.058, 17.478], [3.268, 2.472, 16.741], [2.988, 1.4, 14.943], [0.652, 2.788, 12.208]]}, "run_times": ["melt and quench of 2 cells with the learned potential PET-MAD, 64 runs (164 atoms): 1,978 to 8,835 s each on 4 vCPUs (AMD EPYC, Intel Xeon).", "r²SCAN relaxation, 127 runs (164 atoms): 495 to 2,556 s each on 16 vCPUs (AMD EPYC, Intel Xeon).", "HSE06 single point, 4 runs (164 atoms): 1,406 to 2,789 s each on 16 vCPUs (Intel Xeon)."]}